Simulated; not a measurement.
{"material": "amorphous Al₀.₇Ta₀.₃O₁.₅₄N₀.₁₇ on Si", "family": "amorphous insulators on silicon, germanium and other cubic channels", "design": {"channel": "Si", "host": "Al", "guest": "Ta", "share": 0.3, "nitrogen": 0.1}, "what": "one periodic stack of amorphous Al₀.₇Ta₀.₃O₁.₅₄N₀.₁₇ and Si(001), with two interfaces", "formula": "Al33Ta14N9O87Si88", "method": "A stack is periodic, with two abrupt interfaces on Si(001), and has no native oxide, interlayer, hydrogen or fixed charge. The insulator has just enough extra anions to take the electrons of the faces' cut bonds. The insulator was melted and quenched between the faces by the learned potential PET-MAD, with every mass set to 25 u, under restraints that keep the channel whole, its back bonds free of anions, the anions apart and the film unpolarised. Then r²SCAN relaxed it for up to about eight steps at one k-point, with the channel's inner planes held, and lined up the two sides by the potentials at their atoms. The insulator's edges are medians over 6 cells of the glass alone, which PET-MAD quenched and r²SCAN relaxed. They are from PBE0 with 1/ε∞ of exact exchange, in one snapshot of PET-MAD's zero-point and 300 K vibrations. The channel's edges are HSE06's at r²SCAN's lattice, with the valence edge raised as spin–orbit coupling raises r²SCAN's. The code is our DFT code, but for the channel's lattice and spin–orbit shift and the glass's ε∞, which are VASP's.", "check_against_measurements": {"summary": "This method failed its check, against internal photoemission from one group on 12 channels and photoemission from seven groups on silicon. Between channels, a change in the insulator's conduction edge over the channel's valence edge was 0.68 eV off (root mean square), where 0.5 was allowed and predicting no change gives 0.70. A change of insulator was 0.69 eV off for electrons, against 0.64, and 0.87 for holes, against 0.92. Without silica, both were about twice as far off as predicting no change. Against internal photoemission, the conduction edges of insulators other than silica lay 0.5 eV too low on silicon, on average, and 0.5 eV too high on germanium. Barriers for holes were 0.7 eV too high on average, and Al₂O₃'s and HfO₂'s on silicon 0.9 to 2.3 eV too high. Nine of the alloy channels weren't compared, SiGe among them. The channel's gap, which the barrier for electrons subtracts, is unchecked, as are the density, the permittivity and the bonds.", "properties": {}}, "caveats": ["The potential feels no long-range field, and it sets where the ions near the interface end up, and so the interface's dipole. Melting eight pairs again in r²SCAN moved their mean barriers by up to 0.7 eV, and the standard errors leave that out.", "A stack has a gap if r²SCAN gives it over 0.3 eV at its one k-point. The others are averaged in, and the mean is unsound if they are the majority.", "By our own rule, a cell is partly crystallised if its cations' strongest Bragg peak is over half a perfect crystal's. Glassy ones have 0.15 to 0.4 of it, and some lie between.", "The hybrid's gaps of these glasses can miss those of real films by about 2 eV either way. Silica's is 9.9 eV against a measured 8.9 (Afanas'ev and Stesmans, 2000)."], "why_null": "On silicon, melts by this potential put the conduction edges of Al₂O₃, AlN and ZrO₂ 0.9 to 1.7 eV below those from internal photoemission, so such melts' barriers are left null where the cations are mostly Al or mostly Zr.", "against_photoemission": "This very pair wasn't compared. In the check's Al₂O₃ on Si, the insulator's conduction edge over the channel's valence edge is 1.37 eV below the median of 4 series of measurements (whose values span 0.6 eV), and the barrier for holes is 1.87 eV above the median of 6 series of measurements (whose values span 1.0 eV). Nitrogen moves the valence edge, and this design may miss by another amount.", "this_stack": {"electron_barrier_ev": null, "hole_barrier_ev": null, "r2scan_gap_at_one_k_point_ev": 0.454}, "mean_of_all_stacks": {"electron_barrier_ev": null, "hole_barrier_ev": null, "percent_with_a_gap": 60.0}, "partly_crystallised": false, "strongest_bragg_peak_of_the_cations": 0.183, "mean_atom_of_the_channel_faces": {"bonds_to_insulator_anions": 2.0, "bonds_to_insulator_cations": 0.0, "bonds_along_the_face": 0.0, "share_with_under_four_bonds": 0.0}, "largest_force_left_ev_angstrom": 0.091, "quench_ps": 13.8, "structure_from_learned_potential": {"lattice_angstrom": [[10.88, 0.0, 0.0], [0.0, 10.88, 0.0], [0.0, 0.0, 30.774]], "sites_fractional": [["Si", 0.0329, 0.0308, 0.4401], ["Si", 0.2275, 0.2501, 0.452], ["Si", 0.9793, 0.4736, 0.4376], ["Si", 0.272, 0.7826, 0.4463], ["Si", 0.4786, 0.9916, 0.4434], ["Si", 0.7711, 0.271, 0.4439], ["Si", 0.5201, 0.5174, 0.4353], ["Si", 0.7272, 0.7189, 0.4516], ["Si", 0.1275, 0.3716, 0.397], ["Si", 0.3716, 0.1393, 0.4026], ["Si", 0.133, 0.8816, 0.3981], ["Si", 0.372, 0.6335, 0.3992], ["Si", 0.634, 0.3755, 0.3957], ["Si", 0.8774, 0.1281, 0.3993], ["Si", 0.6294, 0.8763, 0.4042], ["Si", 0.8732, 0.63, 0.4011], ["Si", 0.0012, 0.2489, 0.3531], ["Si", 0.2555, 0.0084, 0.3543], ["Si", 0.0016, 0.7533, 0.3559], ["Si", 0.2513, 0.5031, 0.3547], ["Si", 0.5006, 0.2518, 0.3548], ["Si", 0.7513, 0.9986, 0.3564], ["Si", 0.5032, 0.7552, 0.3554], ["Si", 0.7556, 0.505, 0.3531], ["Si", 0.125, 0.125, 0.3093], ["Si", 0.375, 0.375, 0.3093], ["Si", 0.125, 0.625, 0.3093], ["Si", 0.375, 0.875, 0.3093], ["Si", 0.625, 0.125, 0.3093], ["Si", 0.875, 0.375, 0.3093], ["Si", 0.625, 0.625, 0.3093], ["Si", 0.875, 0.875, 0.3093], ["Si", 0.0, 0.0, 0.2652], ["Si", 0.25, 0.25, 0.2652], ["Si", 0.0, 0.5, 0.2652], ["Si", 0.25, 0.75, 0.2652], ["Si", 0.5, 0.0, 0.2652], ["Si", 0.75, 0.25, 0.2652], ["Si", 0.5, 0.5, 0.2652], ["Si", 0.75, 0.75, 0.2652], ["Si", 0.125, 0.375, 0.221], ["Si", 0.375, 0.125, 0.221], ["Si", 0.125, 0.875, 0.221], ["Si", 0.375, 0.625, 0.221], ["Si", 0.625, 0.375, 0.221], ["Si", 0.875, 0.125, 0.221], ["Si", 0.625, 0.875, 0.221], ["Si", 0.875, 0.625, 0.221], ["Si", 0.0, 0.25, 0.1768], ["Si", 0.25, 0.0, 0.1768], ["Si", 0.0, 0.75, 0.1768], ["Si", 0.25, 0.5, 0.1768], ["Si", 0.5, 0.25, 0.1768], ["Si", 0.75, 0.0, 0.1768], ["Si", 0.5, 0.75, 0.1768], ["Si", 0.75, 0.5, 0.1768], ["Si", 0.125, 0.125, 0.1326], ["Si", 0.375, 0.375, 0.1326], ["Si", 0.125, 0.625, 0.1326], ["Si", 0.375, 0.875, 0.1326], ["Si", 0.625, 0.125, 0.1326], ["Si", 0.875, 0.375, 0.1326], ["Si", 0.625, 0.625, 0.1326], ["Si", 0.875, 0.875, 0.1326], ["Si", 0.9947, 0.0032, 0.0882], ["Si", 0.2533, 0.2482, 0.0873], ["Si", 0.9969, 0.5045, 0.0894], ["Si", 0.2456, 0.7525, 0.0917], ["Si", 0.5027, 0.9977, 0.0865], ["Si", 0.7444, 0.2521, 0.0875], ["Si", 0.5032, 0.4937, 0.0869], ["Si", 0.748, 0.7512, 0.0862], ["Si", 0.1231, 0.3783, 0.0476], ["Si", 0.3752, 0.1203, 0.0414], ["Si", 0.1178, 0.8709, 0.0475], ["Si", 0.368, 0.6243, 0.0505], ["Si", 0.6182, 0.3652, 0.0379], ["Si", 0.8691, 0.1272, 0.0437], ["Si", 0.627, 0.8733, 0.0388], ["Si", 0.8704, 0.622, 0.0426], ["Si", 0.9867, 0.2706, 0.0041], ["Si", 0.2634, 0.9667, 0.0043], ["Si", 0.0149, 0.7334, 0.0009], ["Si", 0.224, 0.5271, 0.0061], ["Si", 0.5096, 0.2146, 0.9896], ["Si", 0.7363, 0.0229, 0.9944], ["Si", 0.4666, 0.7577, 0.0039], ["Si", 0.7746, 0.4694, 0.9988], ["O", 0.6807, 0.2938, 0.7855], ["Al", 0.0201, 0.8241, 0.7224], ["O", 0.017, 0.3073, 0.8785], ["O", 0.9607, 0.5701, 0.8984], ["Al", 0.7724, 0.1109, 0.5992], ["O", 0.984, 0.7868, 0.9508], ["Al", 0.9285, 0.4393, 0.8714], ["N", 0.8735, 0.6678, 0.5916], ["N", 0.2311, 0.7799, 0.8182], ["Al", 0.0997, 0.1874, 0.6097], ["O", 0.0712, 0.2193, 0.9655], ["Al", 0.8164, 0.4826, 0.6774], ["O", 0.8708, 0.9967, 0.5687], ["O", 0.7204, 0.6019, 0.6619], ["O", 0.6804, 0.8484, 0.6966], ["N", 0.2486, 0.3218, 0.5031], ["Al", 0.6016, 0.3877, 0.5786], ["O", 0.5986, 0.8578, 0.8284], ["O", 0.0278, 0.8287, 0.8746], ["Al", 0.7336, 0.7593, 0.838], ["O", 0.5855, 0.7409, 0.5651], ["Al", 0.0555, 0.6912, 0.9082], ["O", 0.1188, 0.6262, 0.9892], ["Ta", 0.8882, 0.5944, 0.781], ["O", 0.3267, 0.7261, 0.5863], ["Al", 0.5545, 0.5895, 0.7746], ["Al", 0.2948, 0.6935, 0.6494], ["Al", 0.4747, 0.4903, 0.6712], ["O", 0.1228, 0.4251, 0.7156], ["Ta", 0.2368, 0.6542, 0.7657], ["N", 0.0473, 0.6869, 0.7659], ["O", 0.7658, 0.3932, 0.8724], ["Ta", 0.855, 0.0813, 0.7645], ["Ta", 0.3982, 0.8236, 0.8258], ["O", 0.7146, 0.5066, 0.5654], ["Al", 0.9171, 0.245, 0.6698], ["O", 0.6515, 0.1462, 0.8692], ["O", 0.0868, 0.2637, 0.6647], ["O", 0.9275, 0.1614, 0.6218], ["O", 0.6883, 0.0994, 0.6536], ["O", 0.3081, 0.4201, 0.875], ["Al", 0.1248, 0.1078, 0.9316], ["Ta", 0.0326, 0.1689, 0.845], ["O", 0.8882, 0.7405, 0.8208], ["O", 0.1411, 0.6179, 0.6371], ["O", 0.1784, 0.5637, 0.553], ["O", 0.543, 0.2547, 0.7048], ["O", 0.6971, 0.0526, 0.7452], ["Al", 0.5951, 0.9057, 0.5807], ["O", 0.1186, 0.253, 0.7964], ["O", 0.4592, 0.9483, 0.6083], ["Ta", 0.0491, 0.836, 0.8118], ["Ta", 0.3457, 0.9933, 0.6491], ["Al", 0.6329, 0.003, 0.6959], ["O", 0.9532, 0.4017, 0.5508], ["O", 0.2284, 0.1564, 0.8888], ["O", 0.5441, 0.4998, 0.7249], ["O", 0.1513, 0.346, 0.5956], ["O", 0.2659, 0.5052, 0.7913], ["Al", 0.9132, 0.9174, 0.9118], ["Al", 0.0142, 0.7208, 0.6182], ["O", 0.4321, 0.7169, 0.8757], ["Al", 0.2223, 0.007, 0.7635], ["O", 0.5197, 0.2799, 0.5419], ["Ta", 0.1148, 0.4229, 0.531], ["O", 0.4377, 0.7068, 0.7798], ["O", 0.3168, 0.4336, 0.6622], ["O", 0.211, 0.6543, 0.9054], ["O", 0.6248, 0.1189, 0.979], ["Al", 0.3256, 0.0839, 0.843], ["O", 0.2171, 0.7596, 0.4946], ["O", 0.4631, 0.0322, 0.697], ["O", 0.8206, 0.9785, 0.9544], ["O", 0.5187, 0.4972, 0.9034], ["O", 0.5147, 0.0526, 0.489], ["O", 0.2813, 0.6502, 0.7079], ["O", 0.2617, 0.8514, 0.6587], ["Ta", 0.1154, 0.2562, 0.7344], ["O", 0.2389, 0.1065, 0.6273], ["O", 0.3032, 0.4839, 0.963], ["O", 0.1266, 0.1367, 0.4594], ["O", 0.7785, 0.3261, 0.6818], ["O", 0.9389, 0.453, 0.6399], ["O", 0.0892, 0.814, 0.574], ["O", 0.7048, 0.6411, 0.7918], ["Al", 0.8713, 0.495, 0.5866], ["O", 0.0049, 0.0549, 0.8969], ["Al", 0.3685, 0.3835, 0.8143], ["O", 0.6172, 0.6167, 0.4565], ["O", 0.9356, 0.4667, 0.8144], ["O", 0.7844, 0.9033, 0.8719], ["Al", 0.7287, 0.261, 0.8371], ["O", 0.7191, 0.2134, 0.4882], ["O", 0.6479, 0.0508, 0.5621], ["O", 0.7732, 0.7357, 0.5015], ["N", 0.8711, 0.1582, 0.8224], ["N", 0.2432, 0.1328, 0.7244], ["O", 0.362, 0.993, 0.793], ["O", 0.4823, 0.6792, 0.958], ["Al", 0.2096, 0.7201, 0.5482], ["O", 0.7205, 0.8732, 0.6137], ["Ta", 0.0145, 0.9607, 0.545], ["O", 0.7089, 0.267, 0.5981], ["O", 0.3999, 0.2929, 0.7648], ["Ta", 0.1507, 0.4383, 0.6519], ["O", 0.725, 0.523, 0.9542], ["O", 0.4291, 0.9755, 0.8675], ["O", 0.8667, 0.5281, 0.7275], ["O", 0.3687, 0.8658, 0.9924], ["Ta", 0.6187, 0.98, 0.8755], ["N", 0.9523, 0.184, 0.7261], ["O", 0.1674, 0.8716, 0.7419], ["Al", 0.6778, 0.5069, 0.9012], ["O", 0.3819, 0.8813, 0.4551], ["O", 0.8831, 0.3689, 0.9868], ["O", 0.0601, 0.5092, 0.4804], ["O", 0.5606, 0.3961, 0.6363], ["O", 0.4504, 0.6312, 0.6434], ["O", 0.8751, 0.3759, 0.4553], ["N", 0.9441, 0.9275, 0.7666], ["Al", 0.4073, 0.3828, 0.5206], ["Al", 0.4646, 0.6417, 0.5846], ["Al", 0.4095, 0.1772, 0.7248], ["Al", 0.5567, 0.351, 0.7562], ["Ta", 0.3547, 0.5599, 0.9107], ["O", 0.9881, 0.9589, 0.4851], ["O", 0.0991, 0.0977, 0.56], ["O", 0.1985, 0.995, 0.9588], ["Ta", 0.7776, 0.7649, 0.6554], ["O", 0.3977, 0.2308, 0.8437], ["O", 0.1414, 0.0196, 0.8175], ["O", 0.4358, 0.2462, 0.9445], ["O", 0.4615, 0.4935, 0.5615], ["N", 0.9524, 0.7911, 0.6699], ["O", 0.5895, 0.8898, 0.9255], ["O", 0.4547, 0.4398, 0.4722], ["Al", 0.5607, 0.7351, 0.9126], ["Al", 0.6445, 0.2636, 0.6561], ["Al", 0.7384, 0.6724, 0.5528], ["O", 0.5105, 0.4624, 0.8059], ["Al", 0.6015, 0.1519, 0.5198], ["Al", 0.3517, 0.2721, 0.8974], ["O", 0.6856, 0.6675, 0.8838]]}, "structure_after_r2scan": {"lattice_angstrom": [[10.88, 0.0, 0.0], [0.0, 10.88, 0.0], [0.0, 0.0, 30.774]], "sites_fractional": [["Si", 0.0313, 0.0286, 0.4386], ["Si", 0.226, 0.2462, 0.4502], ["Si", 0.9767, 0.4702, 0.4357], ["Si", 0.2711, 0.7795, 0.4443], ["Si", 0.4773, 0.9876, 0.4422], ["Si", 0.7692, 0.2681, 0.4425], ["Si", 0.5176, 0.5153, 0.4343], ["Si", 0.7242, 0.7161, 0.4495], ["Si", 0.1268, 0.37, 0.3962], ["Si", 0.3716, 0.1366, 0.4022], ["Si", 0.1311, 0.8793, 0.3975], ["Si", 0.3703, 0.631, 0.3984], ["Si", 0.6316, 0.3737, 0.3954], ["Si", 0.8753, 0.1255, 0.3988], ["Si", 0.6282, 0.874, 0.4038], ["Si", 0.8718, 0.6285, 0.4007], ["Si", 0.9998, 0.2471, 0.3527], ["Si", 0.2544, 0.007, 0.3539], ["Si", 0.0001, 0.7516, 0.3553], ["Si", 0.2502, 0.5016, 0.354], ["Si", 0.4994, 0.2503, 0.3543], ["Si", 0.7496, 0.9968, 0.3557], ["Si", 0.502, 0.7535, 0.3549], ["Si", 0.7539, 0.5028, 0.3528], ["Si", 0.125, 0.125, 0.3093], ["Si", 0.375, 0.375, 0.3093], ["Si", 0.125, 0.625, 0.3093], ["Si", 0.375, 0.875, 0.3093], ["Si", 0.625, 0.125, 0.3093], ["Si", 0.875, 0.375, 0.3093], ["Si", 0.625, 0.625, 0.3093], ["Si", 0.875, 0.875, 0.3093], ["Si", 0.0, 0.0, 0.2652], ["Si", 0.25, 0.25, 0.2652], ["Si", 0.0, 0.5, 0.2652], ["Si", 0.25, 0.75, 0.2652], ["Si", 0.5, 0.0, 0.2652], ["Si", 0.75, 0.25, 0.2652], ["Si", 0.5, 0.5, 0.2652], ["Si", 0.75, 0.75, 0.2652], ["Si", 0.125, 0.375, 0.221], ["Si", 0.375, 0.125, 0.221], ["Si", 0.125, 0.875, 0.221], ["Si", 0.375, 0.625, 0.221], ["Si", 0.625, 0.375, 0.221], ["Si", 0.875, 0.125, 0.221], ["Si", 0.625, 0.875, 0.221], ["Si", 0.875, 0.625, 0.221], ["Si", 0.0, 0.25, 0.1768], ["Si", 0.25, 0.0, 0.1768], ["Si", 0.0, 0.75, 0.1768], ["Si", 0.25, 0.5, 0.1768], ["Si", 0.5, 0.25, 0.1768], ["Si", 0.75, 0.0, 0.1768], ["Si", 0.5, 0.75, 0.1768], ["Si", 0.75, 0.5, 0.1768], ["Si", 0.125, 0.125, 0.1326], ["Si", 0.375, 0.375, 0.1326], ["Si", 0.125, 0.625, 0.1326], ["Si", 0.375, 0.875, 0.1326], ["Si", 0.625, 0.125, 0.1326], ["Si", 0.875, 0.375, 0.1326], ["Si", 0.625, 0.625, 0.1326], ["Si", 0.875, 0.875, 0.1326], ["Si", 0.9951, 0.0031, 0.0877], ["Si", 0.2534, 0.2488, 0.0874], ["Si", 0.9977, 0.5043, 0.0893], ["Si", 0.2458, 0.7522, 0.0916], ["Si", 0.504, 0.9967, 0.0859], ["Si", 0.7474, 0.2494, 0.0864], ["Si", 0.5034, 0.4938, 0.0868], ["Si", 0.7484, 0.7511, 0.086], ["Si", 0.123, 0.3781, 0.047], ["Si", 0.376, 0.1219, 0.0414], ["Si", 0.1207, 0.8733, 0.0469], ["Si", 0.3685, 0.6251, 0.0498], ["Si", 0.6221, 0.3672, 0.0376], ["Si", 0.8735, 0.1258, 0.0407], ["Si", 0.629, 0.872, 0.0369], ["Si", 0.8712, 0.6222, 0.042], ["Si", 0.9906, 0.2723, 0.0016], ["Si", 0.2668, 0.9684, 0.0037], ["Si", 0.0162, 0.7356, 0.0015], ["Si", 0.221, 0.5299, 0.0066], ["Si", 0.5141, 0.2178, 0.9919], ["Si", 0.7361, 0.0235, 0.9917], ["Si", 0.4652, 0.7592, 0.0029], ["Si", 0.7787, 0.4694, 0.9976], ["O", 0.6849, 0.287, 0.7863], ["Al", 0.026, 0.8174, 0.7213], ["O", 0.0296, 0.3019, 0.8762], ["O", 0.9745, 0.5638, 0.898], ["Al", 0.7726, 0.1038, 0.5977], ["O", 0.9836, 0.7906, 0.9506], ["Al", 0.9397, 0.4335, 0.8709], ["N", 0.8729, 0.668, 0.5901], ["N", 0.2429, 0.7823, 0.816], ["Al", 0.0988, 0.1806, 0.6086], ["O", 0.0768, 0.2254, 0.9622], ["Al", 0.8288, 0.477, 0.6763], ["O", 0.8694, 0.9909, 0.5664], ["O", 0.7281, 0.5947, 0.6622], ["O", 0.6836, 0.8421, 0.695], ["N", 0.2469, 0.3181, 0.5018], ["Al", 0.6031, 0.3826, 0.577], ["O", 0.6151, 0.857, 0.83], ["O", 0.041, 0.8254, 0.8743], ["Al", 0.748, 0.7542, 0.8356], ["O", 0.5849, 0.7381, 0.5639], ["Al", 0.0606, 0.6901, 0.9099], ["O", 0.1182, 0.6289, 0.9861], ["Ta", 0.9026, 0.5877, 0.7797], ["O", 0.3279, 0.7209, 0.5847], ["Al", 0.5666, 0.5939, 0.7719], ["Al", 0.2996, 0.6903, 0.6482], ["Al", 0.4772, 0.4863, 0.6697], ["O", 0.1304, 0.417, 0.7143], ["Ta", 0.2488, 0.6539, 0.7653], ["N", 0.062, 0.6791, 0.7641], ["O", 0.7769, 0.384, 0.8719], ["Ta", 0.8607, 0.0634, 0.7648], ["Ta", 0.4124, 0.8264, 0.8269], ["O", 0.7159, 0.5034, 0.5643], ["Al", 0.9175, 0.2197, 0.6714], ["O", 0.6647, 0.1349, 0.8708], ["O", 0.0821, 0.2587, 0.6642], ["O", 0.9289, 0.1494, 0.6211], ["O", 0.6949, 0.0958, 0.6536], ["O", 0.3216, 0.4271, 0.8753], ["Al", 0.1383, 0.1139, 0.9299], ["Ta", 0.0368, 0.1617, 0.8431], ["O", 0.9043, 0.7263, 0.8215], ["O", 0.1468, 0.616, 0.6373], ["O", 0.1759, 0.5588, 0.5529], ["O", 0.5498, 0.2554, 0.7046], ["O", 0.7042, 0.0479, 0.7434], ["Al", 0.5935, 0.902, 0.5804], ["O", 0.1258, 0.2441, 0.7945], ["O", 0.4615, 0.9475, 0.6106], ["Ta", 0.0576, 0.8303, 0.8115], ["Ta", 0.3461, 0.9923, 0.651], ["Al", 0.6369, 0.9969, 0.6949], ["O", 0.9529, 0.3956, 0.5502], ["O", 0.2511, 0.1563, 0.8877], ["O", 0.5479, 0.4987, 0.7235], ["O", 0.1516, 0.3385, 0.5954], ["O", 0.2822, 0.5061, 0.791], ["Al", 0.9247, 0.9172, 0.9113], ["Al", 0.0174, 0.7145, 0.6169], ["O", 0.4387, 0.7181, 0.874], ["Al", 0.2253, 0.0073, 0.7651], ["O", 0.5209, 0.2756, 0.5405], ["Ta", 0.113, 0.4197, 0.529], ["O", 0.4533, 0.7141, 0.7794], ["O", 0.3187, 0.432, 0.6598], ["O", 0.2184, 0.6624, 0.9047], ["O", 0.623, 0.1182, 0.9771], ["Al", 0.3708, 0.0953, 0.8476], ["O", 0.217, 0.7502, 0.4926], ["O", 0.47, 0.0292, 0.6985], ["O", 0.8053, 0.9879, 0.9453], ["O", 0.5307, 0.5202, 0.9026], ["O", 0.5141, 0.0476, 0.488], ["O", 0.2936, 0.6519, 0.7076], ["O", 0.2654, 0.8481, 0.6577], ["Ta", 0.1214, 0.2484, 0.7327], ["O", 0.2371, 0.1006, 0.6273], ["O", 0.2975, 0.484, 0.9625], ["O", 0.1242, 0.1343, 0.4583], ["O", 0.7905, 0.3199, 0.6795], ["O", 0.9489, 0.463, 0.6375], ["O", 0.0904, 0.8068, 0.5727], ["O", 0.7192, 0.6433, 0.7874], ["Al", 0.8731, 0.4943, 0.5849], ["O", 0.0182, 0.0536, 0.8961], ["Al", 0.3867, 0.3892, 0.8157], ["O", 0.6137, 0.6149, 0.4558], ["O", 0.9454, 0.46, 0.8138], ["O", 0.8057, 0.8928, 0.8692], ["Al", 0.7348, 0.2496, 0.8375], ["O", 0.7188, 0.2095, 0.4871], ["O", 0.6462, 0.0462, 0.5614], ["O", 0.772, 0.7332, 0.4996], ["N", 0.8763, 0.1491, 0.8215], ["N", 0.2534, 0.1297, 0.7231], ["O", 0.3594, 0.0054, 0.7985], ["O", 0.4716, 0.6757, 0.957], ["Al", 0.2103, 0.7146, 0.5465], ["O", 0.7203, 0.8692, 0.6127], ["Ta", 0.0141, 0.9541, 0.5436], ["O", 0.7105, 0.2609, 0.5969], ["O", 0.412, 0.2891, 0.7674], ["Ta", 0.1509, 0.4335, 0.65], ["O", 0.7291, 0.5254, 0.9525], ["O", 0.4556, 0.9731, 0.8697], ["O", 0.8791, 0.5177, 0.7267], ["O", 0.3712, 0.8686, 0.9898], ["Ta", 0.6445, 0.9661, 0.8819], ["N", 0.962, 0.161, 0.7259], ["O", 0.1691, 0.8756, 0.7405], ["Al", 0.6909, 0.5008, 0.8988], ["O", 0.3793, 0.8788, 0.4546], ["O", 0.8856, 0.369, 0.9835], ["O", 0.0573, 0.5049, 0.4793], ["O", 0.5638, 0.3911, 0.6352], ["O", 0.4545, 0.6272, 0.6417], ["O", 0.8735, 0.3729, 0.454], ["N", 0.9371, 0.9056, 0.7648], ["Al", 0.4068, 0.3775, 0.5195], ["Al", 0.4657, 0.6366, 0.5829], ["Al", 0.4194, 0.1758, 0.726], ["Al", 0.566, 0.3514, 0.7563], ["Ta", 0.3561, 0.5671, 0.9133], ["O", 0.9876, 0.9555, 0.4838], ["O", 0.0985, 0.0908, 0.559], ["O", 0.202, 0.9982, 0.9581], ["Ta", 0.7811, 0.7584, 0.6537], ["O", 0.4292, 0.2448, 0.8481], ["O", 0.1179, 0.0093, 0.8122], ["O", 0.4434, 0.2591, 0.9469], ["O", 0.4625, 0.488, 0.5606], ["N", 0.9553, 0.7849, 0.6686], ["O", 0.6047, 0.8568, 0.9259], ["O", 0.4519, 0.438, 0.4715], ["Al", 0.5714, 0.703, 0.9113], ["Al", 0.6508, 0.261, 0.6552], ["Al", 0.7383, 0.6706, 0.5509], ["O", 0.5264, 0.4673, 0.8042], ["Al", 0.6014, 0.1468, 0.5184], ["Al", 0.3631, 0.2825, 0.8996], ["O", 0.7022, 0.6568, 0.879]]}, "definitions": "The barrier for holes is the channel's valence edge less the insulator's, and that for electrons is the insulator's conduction edge less the channel's. By our own rule, the glass's valence edge passes over one filled level for every 20 anions, which in oxides usually puts it 0.2 to 0.7 eV under the highest, and with nitrogen can put it further. Its conduction edge passes over up to as many empty levels that are spread over fewer than ten atoms.", "run_times": ["r²SCAN and HSE06 on the channel's crystal in our DFT code (8 atoms): 26 s on 16 vCPUs (Intel Xeon).", "melt, quench and vibrations of the glass with PET-MAD, 6 runs (117 atoms): 2,170 to 2,951 s each on 4 vCPUs (AMD EPYC).", "r²SCAN relaxation of the glass in our DFT code, 6 runs (117 atoms): 241 to 539 s each on 16 vCPUs (AMD EPYC, Intel Xeon).", "levels of the glass in our DFT code, once with HSE06 and twice with dielectric-dependent PBE0, 6 runs (117 atoms): 189 to 455 s each on 16 vCPUs (AMD EPYC).", "melt and quench of the insulator on the channel with PET-MAD, 10 runs (231 atoms): 441 to 1,601 s each on 16 vCPUs (AMD EPYC, Intel Xeon).", "r²SCAN relaxation of the stack in our DFT code, 10 runs (231 atoms): 153 to 360 s each on 16 vCPUs (AMD EPYC, Intel Xeon)."]}